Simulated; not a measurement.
{"formula": "La3Mg5Ag2", "space_group": "P4/mbm", "property": "magnetic moments under pressure", "method": {"name": "r²SCAN, from cells of slightly less and more volume with the shape and atoms relaxed, at 0 K", "program": "dft", "known_error": "In our tests of r²SCAN on three strongly magnetic metals, the net moment's fall with pressure was within 12% of the measured one in two of them, but three times too small in YFe₂, and in 29 crystals whose d ln m/d ln V was 1 or more, another meta-GGA found no magnetic order in half, and typically differed by a factor of two in the rest."}, "caution": "The crystal's structure or ground state is in some doubt; see the notes after the results.", "structure": {"cell": {"a": 10.888, "c": 4.508}, "sites": [["La", "2a", 0, 0, 0], ["La", "4g", 0.1796, 0.6796, 0], ["Mg", "2c", 0, 0.5, 0.5], ["Mg", "8j", 0.063, 0.224, 0.5], ["Ag", "4g", 0.3858, 0.8858, 0]], "relaxed_in": "r²SCAN", "starting_structure": "a calculated one from the Alexandria database"}, "values": {"log_moment_slope_with_log_volume": 1.33, "hydrostatic_bulk_modulus_GPa": 44.4}, "ground_state": {"method": "r²SCAN", "program": "dft", "energy_above_hull_meV_per_atom": 19, "magnetic_order": "ferromagnetic", "kind_of_order_is_decided_in_this_method": false}, "notes_on_the_results": {"notes": ["With 2% less and more volume (steps of 0.02 in ln V), and the shape and atoms relaxed, in the same magnetic order, the pressure changes by +0.92 and −0.86 GPa, which is a bulk modulus of 44.4 GPa. Each 1% of volume changes a by 0.39% and c by 0.23%.", "The integral of the spin density's size, which is 0.11 μB per atom, changes by −2.58% when squeezed and by +2.74% when stretched, so d ln m/d ln V is 1.33. The net moment changes by −0.030 and +0.032 μB per formula unit.", "The remaining notes are on the crystal's structure and ground state.", "The magnetic order is undecided, since a rougher run with opposed spins, which are slight within the atomic spheres, ended near or below parallel spins and wasn't followed up. DFT often gives a metal weak moments that the real one lacks, so this one's may not be real."]}, "run_times": {"this_property": ["r²SCAN relaxation in a fixed cell, 5 runs (20 atoms, 192 k-points, spin-polarised): from 81 s (1 step) to 3.1 min (3 steps) on 16 vCPUs (Intel Xeon), summing to 10 min."]}}